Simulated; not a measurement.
{"formula": "Pd8Sb2Se", "space_group": "C2/m", "property": "orbital make-up of the electronic states", "method": {"name": "r²SCAN, with Löwdin's projections of the states", "program": "our DFT code", "known_error": "In our tests on 61 crystals, our DFT code and VASP agreed within 0.05 eV on a centre and 1 point on a share nine times in ten, but another choice of orbitals often changes a share by 10 to 60% of itself, and typically moves a centre by 0.1 eV, or by 0.3 for an early metal's d and 0.7 for a metal's p."}, "notes": ["Our DFT code projects the states on free atoms' orbitals, made orthogonal by Löwdin's method, and our own script averages over energy, so counts and shares are approximate.", "A shell's centre is the mean energy of the middle 80% of its filled states, over all its element's atoms, and its marks are the means around their 10% and 90% points. Its count includes its share of the bonds, so a formally empty shell has one too.", "Energies are from the Fermi level, and states are counted down to −12 eV, or −17 for Sb 5s, Sb 5p and Se 4p. A shell may have gaps between its marks, so its centre is a mean and needn't be a level. Weight in a distant band can pull a mark far out, and the centre too.", "Densities of states are of both spins, and are converged to about 5%, except beside narrow peaks and in dips. Those at the Fermi level are averaged over about 0.1 eV, so beside a steep edge they take in its tail.", "The rest of the states lies in shells that aren't named, such as most elements' outer s, or in no orbital, as between the atoms. Most metals' empty p shells aren't projected on, so their neighbours' counts and shares take in part of that weight.", "These states are calculated without spin–orbit coupling, which would split Sb 5p and Se 4p."], "structure": {"cell": {"a": 14.586, "b": 4.33, "c": 6.24, "beta": 111.24}, "sites": [["Pd", "4i", 0.0952, 0, 0.4347], ["Pd", "4i", 0.1636, 0, 0.9402], ["Pd", "4i", 0.3075, 0, 0.7287], ["Pd", "4i", 0.4787, 0, 0.2169], ["Sb", "4i", 0.3217, 0, 0.322], ["Se", "2a", 0, 0, 0]], "relaxed_in": "r²SCAN", "starting_structure": "a calculated one from the Alexandria database"}, "values": {"filled_shells": {"Pd 4d": {"electrons_per_atom": 9.4, "centre_eV": -2.97, "lower_mark_eV": -5.1, "upper_mark_eV": -1.4}, "Sb 5s": {"electrons_per_atom": 1.5, "centre_eV": -10.55, "lower_mark_eV": -11.5, "upper_mark_eV": -3.7}, "Sb 5p": {"electrons_per_atom": 3.2, "centre_eV": -4.65, "lower_mark_eV": -6.4, "upper_mark_eV": -0.9}, "Se 4p": {"electrons_per_atom": 4.3, "centre_eV": -5.46, "lower_mark_eV": -6.9, "upper_mark_eV": -1.0}}, "states_at_the_fermi_level_per_eV_per_atom": 0.37, "mean_states_per_eV_per_atom_in_ranges_from_the_fermi_level": {"−1.5 to 0 eV": 0.7, "−0.3 to 0 eV": 0.41, "0 to 0.3 eV": 0.4, "0 to 1.5 eV": 0.4}, "shares_at_the_fermi_level_percent": {"Pd 4d": 53, "Sb 5p": 18, "Se 4p": 11, "Sb 5s": 4, "the rest": 14}, "states_at_the_fermi_level_per_eV_per_atom_of_its_element": {"Pd 4d": 0.27, "Sb 5s": 0.083, "Sb 5p": 0.37, "Se 4p": 0.47}}, "ground_state": {"method": "r²SCAN", "program": "our DFT code", "energy_above_hull_meV_per_atom": 58, "magnetic_order": "none"}, "notes_on_the_results": {"notes": ["Within 1.5 eV of the Fermi level the density of states, per eV and atom and averaged over about 0.1 eV, is highest (1.54) at the lower end of that range. Within 1.5 eV of the Fermi level it is lowest (0.32) at the upper end of that range."]}, "run_times": {"this_property": ["Our DFT code, r²SCAN single point with density of states (11 atoms, 486 k-points, 3,072-point k-mesh for the density of states): 55 s on 16 vCPUs (AMD EPYC)."]}}